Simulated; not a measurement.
{"formula": "NbTe4", "space_group": "P4/mcc", "property": "electric field gradients and quadrupole couplings", "method": {"name": "r²SCAN+rVV10", "program": "dft", "known_error": "In our tests on 74 crystals, 83 quadrupole couplings of various elements lay typically 10% from the measured ones, and within 25% four times in five, though small ones can be far off."}, "notes": ["Spin–orbit coupling is left out, which can move the gradients at and beside Te. In our tests it moved some heavy elements' by next to nothing, and Bi's in Bi₂Se₃ by over half.", "The remaining notes are on the crystal's structure and ground state.", "A real form can lie above another if it is made at high pressure or temperature. DFT can also misrank two forms, as r²SCAN puts rutile above anatase, and hcp Co above bcc."], "caution": "Some of these results are doubtful; see the notes after them.", "values": {"sites": null}, "structure": {"cell": {"a": 6.538, "c": 6.884}, "sites": [["Nb", "2a", 0, 0, 0.25], ["Te", "8m", 0.1425, 0.3258, 0]], "relaxed_in": "r²SCAN+rVV10", "starting_structure": "a calculated one from the Materials Project"}, "ground_state": {"method": "r²SCAN+rVV10", "program": "dft", "energy_above_hull_meV_per_atom": 18, "magnetic_order": "none"}, "notes_on_the_results": {"notes": ["The gradients are for atoms at rest. Vzz is the tensor's principal value of largest size, in 10²¹ V/m², and η its asymmetry. C_Q is the size of eQVzz/h, for ⁹³Nb, which has spin 9/2 and Q = −320 mb (Stone, IAEA, INDC(NDS)-0833, 2021). None is given as a value, since a gradient at Nb didn't settle.", "The gradient at Nb didn't settle, since its Vzz of about −0.41 changes by 0.17 on a coarser mesh of k-points.", "Vzz at other sites: Te +44.1.", "At another element's site that isn't called unsure, a coarser mesh of k-points may change the gradient by up to a quarter, or by 0.04 × 10²¹ V/m² where it is small.", "The remaining notes are on the crystal's structure and ground state.", "The crystal lies 18 meV per atom above another structure of this formula, one from the Materials Project in space group P4/ncc."]}, "run_times": {"this_property": ["r²SCAN+rVV10 single point with electric field gradients, 2 runs (10 atoms): 7 s (640 k-points) and 10 s (1,296 k-points) on 16 vCPUs (AMD EPYC)."]}}